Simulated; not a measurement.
{"formula": "LiPtBr4", "space_group": "P2_1/c", "property": "relaxed structure and formation energy", "method": {"name": "r²SCAN+rVV10", "program": "dft", "known_error": "On layered crystals in our tests, it missed measured formation enthalpies by 0.08 eV per atom and volumes by 1.9% on average. Its competing phases and elements may have used any of our builds. Put on one zero, their energies agreed within 0.13 meV per atom in nine of ten, but about one magnetic run in fifty ended in another state."}, "notes": ["A learned potential took the relaxation's first steps, and DFT finished it. No distortion of lower symmetry was looked for, except any that an order of spins or orbitals brings, so the crystal may be unstable against one.", "The values with spin–orbit coupling rest on a further run, with no atom moved and the spins started along c. All the others leave it out.", "The hull is built from a list of measured and predicted phases of these elements, in the same method. Most of those were relaxed by a learned potential and then loosely by DFT, which in a few left the potential's cell as it was.", "In our tests the cohesive energies of 22 transition metals missed by 0.4 eV per atom on average, and a compound carries its elements' errors in proportion.", "A label such as Br1 counts that element's sites, in the structure's order.", "The formation energy is relative to bcc Li, fcc Pt and solid Br₂.", "Our list of phases has no other structure of this formula, so none was compared.", "Its gap is called direct or indirect in the zone of the magnetic cell, which is 4 times as large as the crystal's primitive cell and folds its bands.", "Without a U, the gap in r²SCAN+rVV10 of a compound with moments on an open d shell can be several times too narrow.", "The magnetic orders were compared without spin–orbit coupling, which is strong on Pt, and can change which is lowest.", "r²SCAN+rVV10 can choose the wrong magnetic order, or give one to a crystal that really has none."], "structure": {"cell": {"a": 6.482, "b": 3.851, "c": 12.239, "beta": 101.48}, "sites": [["Li", "2a", 0, 0, 0], ["Pt", "2d", 0.5, 0, 0.5], ["Br", "4e", 0.1439, 0.0002, 0.3795], ["Br", "4e", 0.3872, 0.5543, 0.622]], "relaxed_in": "r²SCAN+rVV10", "before_relaxation": {"source": "a calculated one from the Alexandria database", "space_group": "P2_1/c", "cell": {"a": 6.62, "b": 3.94, "c": 13.193, "beta": 100.8}, "sites": [["Li", "2a", 0, 0, 0], ["Pt", "2d", 0.5, 0, 0.5], ["Br", "4e", 0.1492, 0.0013, 0.3897], ["Br", "4e", 0.3879, 0.5558, 0.6131]]}}, "values": {"formation_energy_eV_per_atom": -0.765, "energy_above_hull_meV_per_atom": 49, "cohesive_energy_eV_per_atom": 3.04, "band_gap_eV": 0.82, "gap_is_direct": false, "least_direct_gap_eV": 0.83, "density_g_per_cm3": 5.79, "volume_Å3_per_atom": 24.95, "magnetic_order": "antiferromagnetic", "kind_of_order_is_decided_in_this_method": true, "net_moment_μB_per_formula_unit": 0.0, "formation_energy_with_spin_orbit_eV_per_atom": -0.758, "band_gap_with_spin_orbit_eV": 0.78, "dimensions_of_bonding": 2, "is_polar": false, "nearest_neighbours_Å": {"Pt–Br": 2.48, "Li–Br": 2.66}, "neighbours": {"Li": "6 Br (2 at 2.66 and 4 at 2.70 Å) [LiBr₆ octahedron, angles 82 to 98°]", "Pt": "6 Br (4 at 2.48 and 2 at 2.79 Å)", "Br1": "1 Pt at 2.48 Å and 2 Li at 2.70 Å", "Br2": "2 Pt at 2.48 and 2.79 Å and 1 Li at 2.66 Å"}, "shortest_distances_of_other_pairs_Å": {"Li–Pt": 3.77, "Li–Li": 3.85, "Pt–Pt": 3.85}, "lowest_mixture_of_other_formulas": [{"formula": "Li2PtBr6", "space_group": "P-31m", "share_of_atoms": 0.75, "formation_energy_eV_per_atom": -0.987, "structure_is_by_analogy": true}, {"formula": "PtBr3", "space_group": "R-3", "share_of_atoms": 0.167, "formation_energy_eV_per_atom": -0.322, "structure_is_from": "the Materials Project"}, {"formula": "PtBr", "space_group": "R-3m", "share_of_atoms": 0.083, "formation_energy_eV_per_atom": -0.238, "structure_is_from": "Alexandria"}], "energy_above_that_mixture_meV_per_atom": 49}, "notes_on_the_results": {"notes": ["Through its 6 Br, Li shares edges with 2 Li and 4 Pt. Through its 6 Br, Pt shares edges with 4 Li and 2 Pt.", "The strongest bonds, judged by their lengths, form layers, and the shortest contact between those is Br–Br at 3.72 Å."]}, "run_times": {"relaxation_and_ground_state": ["The learned potential PET-MAD, first guess at the structure, which DFT may not use (12 atoms): 10 s on 4 vCPUs (Intel Xeon).", "r²SCAN+rVV10 single point, 5 runs (12 atoms): from 9 s (40 k-points, light settings) to 23 s (36 k-points, spin-polarised) on 4 vCPUs (Intel Xeon), summing to 72 s.", "r²SCAN+rVV10 single point, 17 runs (spin-polarised): from 5 s (12 atoms, 60 k-points, light settings) to 38 s (48 atoms, 18 k-points, light settings) on 16 vCPUs, summing to 4.1 min.", "r²SCAN+rVV10 relaxation, 5 runs (spin-polarised): from 14 s (12 atoms, 140 k-points, 2 steps) to 80 s (48 atoms, 36 k-points, 5 steps) on 16 vCPUs (Intel Xeon), summing to 2.9 min.", "r²SCAN+rVV10 single point with band energies, 4 runs (48 atoms, spin-polarised): from 56 s (12 k-points, bands at 11 k-points) to 5.2 min (36 k-points, bands at 108 k-points) on 16 vCPUs (Intel Xeon), summing to 10 min.", "r²SCAN+rVV10+SOC single point with band energies (48 atoms, 12 k-points, bands at 11 k-points): 4.0 min on 16 vCPUs (Intel Xeon).", "Together these used 5.7 vCPU-hours."]}}